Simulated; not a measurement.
{"material": "amorphous In₅₉Hf₃₀Sn₁₁ oxide", "family": "amorphous oxide semiconductors", "design": {"base": "In", "second": "Sn", "second_percent": 11, "third": "Hf", "third_percent": 30, "fourth": null, "fourth_percent": 0}, "nominal_atomic_percent": {"Hf": 11.09, "In": 21.81, "O": 63.03, "Sn": 4.07}, "method": "One cell of this glass, which learned potentials quenched from the melt and DFT then relaxed. One cell's values scatter about the glass's. Springs kept the hot anions from pairing. So fast a quench leaves more disorder than a real glass has, and the composition may really crystallise or unmix. VASP then calculated the cells in r²SCAN+rVV10 at one k-point, without spin. A cell counts as relaxed if no force is over 0.15 eV/Å. A learned potential proposes how the ions follow a strain or a field, and directions in which it slides are pinned. That can leave one cell's modulus a fifth too high. The moduli are Voigt's averages, an upper bound. Neighbours are counted within 1.32 times the cation's usual distance to its three nearest anions, and their means are over the cations. The mean bond length averages each kind of bond's median. The formation energy is from the elements' crystals and molecules, whose runs had their own cutoff and k-meshes, with no correction. The electrons' responses are plain r²SCAN's. The spectrum is of independent electrons on a finer mesh, with the empty bands raised by HSE06's shift. Tauc's line is fitted where α is 30,000 to 200,000 per cm, and no gap is given where it ends well below the cells' lowest transitions. The index is at 633 nm, from ε∞ in a finite field, with that spectrum's dispersion.", "check_against_measurements": {"summary": "Against measurements on dense films and bulk glasses of oxides and oxynitrides, this method's mean error, and its root-mean-square error in a change, were: density 1% low and 5% (45 cases); Young's modulus 18% low and 21% (29 cases); index 1% high and 3% (34 cases); dielectric constant κ 3% low and 37% (76 cases); Tauc gap 13% low and 23% (31 cases, and 1 with no value). Over amorphous materials of all sorts, they were 1% high and 2% for 50 bond lengths, and 1% high and 13% for 53 coordination numbers. No formation energy or thermal conductivity was compared.", "properties": {"density": {"bar": "met", "least_change_taken_as_resolved": "12%"}, "Young's modulus": {"bar": "missed, with an error in a change of 21% (23% among films), against a bar of 11% and 64% for predicting no change", "least_change_taken_as_resolved": "26%"}, "refractive index": {"bar": "missed, with an error in a change of 4.1% among films, against a bar of 3.5% and 19% for predicting no change", "least_change_taken_as_resolved": "7%"}, "dielectric constant κ": {"bar": "missed, with an error in a change of 37% (45% among films), against a bar of 15% and 90% for predicting no change", "least_change_taken_as_resolved": "57%"}, "mean bond length": {"bar": "missed, with an error in a change of 2.7% among films, against a bar of 2% and 22% for predicting no change", "least_change_taken_as_resolved": "4%"}, "mean coordination number": {"bar": "missed, with an error in a change of 13% (15% among films), against a bar of 10% and 69% for predicting no change", "least_change_taken_as_resolved": "17%"}}}, "atoms_in_the_cell": {"Hf": 11, "In": 22, "O": 63, "Sn": 4}, "density_g_per_cm3": 7.521, "youngs_modulus_gpa": 96.601, "mean_coordination": 5.919, "mean_bond_length_angstrom": 2.13, "formation_energy_ev_per_atom": -2.376, "bulk_modulus_gpa": 75.971, "shear_modulus_gpa": 37.498, "failures": [], "structure_from_the_learned_potential": {"cubic_cell_side_angstrom": 11.0, "positions_angstrom": {"Hf": [[7.864, 5.947, 10.795], [3.868, 8.266, 7.034], [2.687, 4.154, 7.531], [7.951, 7.07, 7.672], [0.022, 3.515, 5.783], [7.458, 8.645, 1.512], [0.26, 1.313, 8.744], [1.624, 9.84, 3.235], [8.197, 2.101, 3.139], [2.058, 9.657, 9.057], [10.388, 4.662, 2.15]], "In": [[7.419, 8.683, 4.981], [9.885, 8.792, 9.921], [3.201, 4.601, 1.576], [5.171, 1.042, 7.38], [5.903, 3.218, 0.908], [10.912, 5.722, 8.396], [5.921, 8.872, 9.267], [10.101, 0.506, 5.156], [4.739, 3.148, 4.196], [7.193, 5.455, 3.269], [10.254, 0.248, 1.203], [5.334, 5.736, 6.034], [8.95, 3.027, 0.014], [5.31, 10.977, 4.205], [4.48, 7.668, 3.267], [8.055, 10.916, 7.416], [11.0, 8.558, 6.26], [2.015, 5.974, 4.69], [6.787, 0.303, 10.886], [2.44, 0.463, 5.873], [10.219, 7.657, 3.047], [4.254, 6.095, 9.734]], "O": [[4.28, 1.53, 5.531], [9.664, 4.262, 7.099], [3.293, 10.507, 4.091], [8.623, 7.225, 5.879], [6.315, 6.773, 9.719], [2.893, 8.648, 2.193], [7.615, 1.745, 1.105], [8.076, 8.984, 8.662], [1.495, 0.113, 7.681], [0.783, 7.745, 4.446], [9.813, 1.421, 10.251], [5.931, 9.22, 3.148], [8.205, 3.925, 2.275], [0.794, 10.225, 5.07], [0.481, 6.399, 1.881], [0.196, 10.427, 9.686], [0.262, 9.108, 1.818], [1.07, 8.118, 10.183], [8.515, 8.74, 3.201], [1.18, 2.751, 7.248], [9.112, 2.717, 4.975], [3.644, 4.42, 5.585], [6.144, 6.851, 4.409], [1.097, 5.223, 6.409], [9.243, 9.793, 5.994], [3.201, 6.029, 3.061], [9.247, 0.402, 3.237], [8.623, 10.171, 0.462], [0.614, 4.262, 3.965], [1.884, 8.462, 7.328], [10.231, 2.491, 2.102], [7.081, 1.964, 7.233], [7.178, 4.051, 10.526], [3.967, 5.886, 7.707], [6.846, 6.706, 1.525], [3.924, 2.576, 8.238], [3.266, 10.959, 9.866], [1.718, 5.044, 9.002], [8.914, 7.645, 0.381], [6.349, 10.975, 8.822], [6.637, 10.483, 5.77], [9.813, 1.166, 7.23], [4.106, 3.934, 10.754], [6.263, 1.669, 3.495], [9.293, 5.865, 3.388], [6.04, 9.411, 0.281], [5.345, 4.379, 2.485], [3.87, 8.3, 9.134], [1.254, 3.878, 1.439], [10.266, 7.682, 7.992], [5.984, 7.907, 7.168], [1.515, 2.205, 10.013], [9.705, 4.908, 0.276], [3.277, 6.452, 0.458], [5.068, 1.485, 0.199], [3.992, 10.248, 6.981], [6.581, 4.106, 4.953], [8.903, 5.968, 9.08], [0.88, 1.797, 4.782], [3.659, 7.379, 5.274], [6.95, 5.244, 7.294], [3.23, 2.704, 2.821], [1.157, 0.51, 2.163]], "Sn": [[7.844, 3.614, 6.5], [3.438, 1.949, 10.128], [1.719, 7.591, 0.946], [1.266, 2.421, 2.83]]}}, "structure_relaxed_by_dft": {"cubic_cell_side_angstrom": 10.966, "positions_angstrom": {"Hf": [[7.858, 5.883, 10.758], [3.847, 8.278, 7.001], [2.824, 4.122, 7.468], [8.097, 7.115, 7.655], [0.068, 3.367, 5.818], [7.404, 8.597, 1.571], [0.283, 1.308, 8.683], [1.6, 9.68, 3.379], [8.139, 2.078, 3.05], [2.034, 9.579, 9.075], [10.334, 4.565, 2.117]], "In": [[7.351, 8.805, 5.133], [9.848, 8.786, 10.013], [3.168, 4.564, 1.557], [5.265, 0.951, 7.19], [5.887, 3.209, 0.886], [10.965, 5.698, 8.405], [5.98, 8.813, 9.192], [9.981, 0.522, 5.133], [4.709, 3.164, 4.161], [7.153, 5.43, 3.242], [10.265, 0.001, 1.404], [5.374, 5.801, 5.994], [8.944, 2.882, 10.832], [5.173, 0.009, 4.044], [4.5, 7.593, 3.221], [8.265, 0.377, 7.789], [10.897, 8.57, 6.326], [2.02, 5.932, 4.714], [6.664, 0.269, 10.884], [2.34, 0.57, 5.96], [10.116, 7.554, 3.207], [4.243, 6.087, 9.709]], "O": [[4.212, 1.559, 5.464], [9.702, 4.358, 7.012], [3.207, 10.383, 4.258], [8.881, 7.483, 5.864], [6.32, 6.703, 9.665], [2.873, 8.588, 2.228], [7.604, 1.709, 1.015], [8.092, 8.882, 8.779], [1.224, 10.849, 7.647], [0.827, 7.714, 4.474], [9.294, 1.451, 9.418], [5.847, 9.229, 3.021], [8.171, 3.903, 2.198], [0.61, 10.137, 5.101], [0.404, 6.32, 1.914], [0.167, 10.524, 9.918], [0.2, 8.993, 1.934], [1.057, 8.114, 10.232], [8.429, 8.703, 3.304], [1.5, 2.571, 7.093], [9.046, 2.785, 4.826], [3.676, 4.448, 5.548], [6.215, 6.909, 4.394], [1.154, 5.093, 6.409], [9.077, 10.069, 6.361], [3.145, 5.995, 3.04], [9.133, 0.345, 3.261], [8.59, 10.126, 0.528], [0.559, 4.116, 3.934], [1.889, 8.328, 7.329], [10.149, 2.31, 1.886], [7.116, 2.068, 7.17], [7.164, 4.0, 10.452], [4.035, 5.91, 7.661], [6.779, 6.662, 1.512], [4.035, 2.539, 8.199], [3.119, 0.011, 9.855], [1.824, 5.003, 8.952], [8.902, 7.557, 0.474], [6.38, 0.015, 8.798], [6.386, 10.569, 5.68], [10.087, 1.641, 6.933], [4.089, 3.93, 10.689], [6.19, 1.691, 3.349], [9.243, 5.745, 3.428], [6.024, 9.318, 0.254], [5.305, 4.395, 2.451], [3.89, 8.295, 9.101], [1.228, 3.8, 1.408], [10.294, 7.674, 8.08], [6.068, 7.968, 7.072], [1.459, 2.268, 9.919], [9.717, 4.759, 0.195], [3.214, 6.416, 0.447], [4.974, 1.463, 0.263], [3.819, 10.282, 7.104], [6.53, 4.113, 4.914], [8.927, 5.937, 9.059], [0.875, 1.699, 4.697], [3.703, 7.351, 5.245], [7.082, 5.367, 7.135], [3.232, 2.657, 2.765], [1.197, 0.394, 2.247]], "Sn": [[7.9, 3.691, 6.381], [3.422, 1.978, 10.058], [1.671, 7.519, 1.03], [1.273, 2.339, 2.795]]}}, "run_times": ["melt and quench on the learned potential PET-MAD-S 1.6 (with VASP's single points, to correct its pressure), 6 runs (100 to 103 atoms): 2,994 to 6,621 s each on 16 vCPUs (AMD EPYC, Intel Xeon).", "r²SCAN+rVV10 relaxation in VASP, 6 runs (100 to 103 atoms): 1,508 to 5,359 s each on 16 vCPUs (AMD EPYC, Intel Xeon).", "r²SCAN response to a field in VASP, 4 runs (100 atoms): 1,245 to 2,083 s each on 16 vCPUs (AMD EPYC, Intel Xeon).", "r²SCAN+rVV10 force constants in VASP, 4 runs (100 atoms): 844 to 1,642 s each on 16 vCPUs (AMD EPYC, Intel Xeon).", "r²SCAN+rVV10 elastic constants in VASP, 6 runs (100 to 103 atoms): 1,888 to 2,522 s each on 16 vCPUs (AMD EPYC, Intel Xeon).", "HSE06 levels in VASP, 4 runs (100 atoms): 208 to 406 s each on 16 vCPUs (AMD EPYC, Intel Xeon).", "r²SCAN optical spectrum in VASP, 4 runs (100 atoms): 1,080 to 2,915 s each on 16 vCPUs (Intel Xeon)."]}